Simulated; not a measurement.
{"formula": "Bi3(TeO6)(BO3)", "space_group": "P6_3", "property": "dielectric response", "method": {"name": "r²SCAN perturbation theory, at 0 K", "program": "dft", "known_error": "In our tests of r²SCAN on salts of Pb or Bi, without spin–orbit coupling, the static permittivity was typically 17% from the measured one and up to 68% (12 crystals), and no electronic permittivity under 10 was compared with a measurement."}, "notes": ["r²SCAN can greatly overstate the polar distortion of a salt of Pb or Bi, and the frequencies and the static permittivity may then be well off.", "The indices and the reflectance, at normal incidence, hold well below the gap and above the vibrations, and the polarisability is by Clausius and Mossotti's relation. A single permittivity is a mean over directions, and the single index and the reflectance follow from the mean electronic permittivity. The principal indices are listed lowest first, and the birefringence is their spread.", "Tensors have x along a and y in the plane of a and b, and a Born tensor is that of the atom at its site's listed position, with a row for each direction of the field. An element's sites are numbered in the structure's order.", "The listed frequencies are harmonic, at Γ and transverse, with each degenerate set given once. Stability away from Γ wasn't calculated.", "The static permittivity is for a cell that keeps its shape, so it leaves out any part from a piezoelectric strain.", "The remaining notes are on the crystal's structure and ground state.", "With spin–orbit coupling a gap in r²SCAN is usually too narrow, so it needn't be nearer the real one than the gap without."], "caution": "Some of these results are doubtful; see the notes after them.", "values": {"static_permittivity": 26.6, "electronic_permittivity": 4.75, "ionic_permittivity": 21.9, "refractive_index": 2.18, "principal_refractive_indices": [2.178, 2.178, 2.18], "birefringence": 0.002, "reflectance_below_the_gap": 0.138, "electronic_polarisability_Å3_per_formula_unit": 26.1, "static_permittivity_tensor": [[17.8, 0, 0], [0, 17.8, 0], [0, 0, 44.3]], "electronic_permittivity_tensor": [[4.74, 0, 0], [0, 4.74, 0], [0, 0, 4.75]], "born_charges_e": [{"site": "Bi", "mean": 4.69, "tensor": [[4.56, -0.11, 0.04], [-0.09, 4.4, -0.28], [0.12, -0.38, 5.11]]}, {"site": "B", "mean": 2.2, "tensor": [[3.09, 0.23, 0], [-0.23, 3.09, 0], [0, 0, 0.43]]}, {"site": "Te", "mean": 5.1, "tensor": [[5.58, -0.07, 0], [0.07, 5.58, 0], [0, 0, 4.12]]}, {"site": "O1", "mean": -2.37, "tensor": [[-2.28, -0.08, 0.94], [-0.32, -2.96, -0.12], [0.99, -0.17, -1.87]]}, {"site": "O2", "mean": -2.41, "tensor": [[-2.68, -0.07, -0.16], [0.35, -2.11, 1.07], [-0.28, 0.96, -2.43]]}, {"site": "O3", "mean": -2.35, "tensor": [[-2.82, 0.01, -0.22], [-0.07, -1.9, 1.03], [0.07, 0.99, -2.33]]}], "infrared_active_frequencies_cm-1": [69, 81, 87, 92, 124, 155, 164, 178, 199, 205, 248, 249, 279, 307, 399, 428, 485, 492, 559, 588, 602, 646, 690, 693, 933, 1280], "permittivity_that_each_adds": [0.65, 0.03, 0.11, 11.1, 0.22, 0.31, 0.14, 3.1, 0.48, 1.26, 0.01, 1.41, 0.49, 0.11, 0.9, 0.55, 0.0, 0.46, 0.03, 0.12, 0.08, 0.15, 0.03, 0.01, 0.0, 0.16], "other_optical_frequencies_cm-1": [62, 71, 85, 89, 90, 118, 148, 158, 185, 213, 214, 234, 275, 276, 290, 319, 407, 457, 497, 537, 548, 578, 596, 644, 686, 760, 922, 1248], "highest_polar_longitudinal_frequency_cm-1": 1315}, "structure": {"cell": {"a": 8.798, "c": 5.87}, "sites": [["Bi", "6c", 0.0491, 0.3466, 0], ["B", "2a", 0, 0, 0.1851], ["Te", "2b", "1/3", "2/3", 0.5275], ["O", "6c", 0.079, 0.1799, 0.6798], ["O", "6c", 0.1249, 0.5842, 0.7161], ["O", "6c", 0.2141, 0.7538, 0.3395]], "relaxed_in": "r²SCAN", "starting_structure": "a measured one from the Crystallography Open Database"}, "ground_state": {"method": "r²SCAN", "program": "dft", "energy_above_hull_meV_per_atom": 0, "magnetic_order": "none"}, "notes_on_the_results": {"notes": ["The k-mesh may be coarse for the vibrations. It wasn't refined further, since a small error in their forces would change the static permittivity by under 4%.", "Of the 21.9 that the ions add to the mean permittivity, 11.1 comes from the vibration at 92 cm⁻¹ (kinetic energy 37% Te, 31% Bi and 29% O) and 3.10 from that at 178 cm⁻¹ (58% O, 23% Bi and 17% Te). The lowest vibration that adds 0.1 or more is at 69 cm⁻¹ (89% Bi), and adds 0.65. The polar vibrations' mean frequency, weighted by what each adds and taken over inverse squares, is 114 cm⁻¹.", "The lowest optical vibration's kinetic energy is 88% Bi, and the highest one's 75% B and 25% O.", "The remaining notes are on the crystal's structure and ground state.", "Without spin–orbit coupling, a wide gap in r²SCAN of an oxide of Bi is typically within about 10% of the measured edge of absorption."]}, "run_times": {"this_property": ["r²SCAN DFPT Γ-point phonons, permittivity and Born charges with their ground state (28 atoms, 36 k-points, further k-points of its own for the field's response): 1.8 min on 16 vCPUs (AMD EPYC)."]}}